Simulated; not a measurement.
{"formula": "Sr3Pt7Au2", "space_group": "R-3m", "property": "plasma frequency and Fermi velocity", "method": {"name": "r²SCAN", "program": "The DFT code and BoltzTraP2 26.3.1", "known_error": "In our tests on 28 metals, its plasma frequencies missed the measured ones by 13% in the median and were mostly too high, most of all in the magnets Fe and FeSn, at 1.7 and 2.6 times the measured."}, "notes": ["BoltzTraP2 interpolated the bands from 266 irreducible k-points. The sums over the Fermi surface are at 300 K, without spin–orbit coupling. The plasma frequency is Drude's, unscreened. All electrons are taken to have one mean free path λ, which isn't calculated. Correlations that make electrons heavier are left out."], "values": {"plasma_frequency_eV": 3.15, "rms_fermi_velocity_1e5_m_per_s": 3.61, "resistivity_times_mean_free_path_1e-16_ohm_m2": 19.5, "lowest_plasma_frequency_eV": 2.82, "highest_plasma_frequency_eV": 3.3, "resistivity_times_mean_free_path_along_best_axis_1e-16_ohm_m2": 18.6, "resistivity_times_mean_free_path_along_worst_axis_1e-16_ohm_m2": 21.5}, "structure": {"cell": {"a": 5.515, "c": 27.004}, "sites": [["Sr", "3a", 0, 0, 0], ["Sr", "6c", 0, 0, 0.1412], ["Pt", "3b", 0, 0, 0.5], ["Pt", "18h", 0.1658, 0.8342, 0.2486], ["Au", "6c", 0, 0, 0.3327]], "relaxed_in": "r²SCAN", "starting_structure": "a calculated one from the Alexandria database"}, "ground_state": {"method": "r²SCAN", "program": "dft", "energy_above_hull_meV_per_atom": 0, "magnetic_order": "none"}, "notes_on_the_results": {"notes": ["The plasma frequency is 3.30 eV in the ab plane and 2.82 along c, with a root mean square of 3.15. On their own k-mesh, these sums have 0.57 states per eV and atom at the Fermi level.", "The resistivity times λ is 18.6 × 10⁻¹⁶ Ω m² in the ab plane and 21.5 along c, with a harmonic mean of 19.5."]}, "run_times": {"this_property": ["r²SCAN single point with band energies (12 atoms, 196 k-points, bands at 42 k-points): 52 s on 4 vCPUs (Intel Xeon).", "r²SCAN single point with band energies, 4 runs (12 atoms, 196 k-points): from 11 s (bands at 98 k-points) to 28 s (bands at 320 k-points) on 16 vCPUs (AMD EPYC), summing to 81 s.", "BoltzTraP2, band interpolation and Boltzmann transport, 3 runs (12 atoms, 7 bands): from 4 s (42 irreducible k-points) to 6 s (266 irreducible k-points) on 4 vCPUs (AMD EPYC), summing to 15 s.", "Together these used 26 vCPU-minutes."]}}